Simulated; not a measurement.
{"formula": "ZrTa2Ru3", "space_group": "P4/mmm", "property": "Bader charges", "method": {"name": "r²SCAN, with Bader's analysis of the density", "program": "our DFT code", "known_error": "In our tests on over 100 crystals, our DFT code's and VASP's mean charges of an element differed by 0.01 e in the median, and by about 0.3 e at most, in perchlorates, where our DFT code's match a calculation with all the electrons."}, "notes": ["Sites are numbered by element in the order of the structure's list, and are given only where an element's atoms differ by 0.05 e or more.", "A Bader charge is not an oxidation state: in a salt it's usually smaller, and in an alloy it also counts how the atoms share the space.", "Our own script averages the atoms' charges, and gives any maximum of the density on a bond between two like atoms of a non-metal or metalloid to those atoms.", "Electrons between the atoms, as in an electride, count as an atom's unless the density has a maximum there.", "The values leave out spin–orbit coupling."], "caution": "The crystal's structure or ground state is in some doubt; see the notes after the results.", "structure": {"cell": {"a": 3.115, "c": 10.144}, "sites": [["Zr", "1a", 0, 0, 0], ["Ta", "2g", 0, 0, 0.3368], ["Ru", "1d", 0.5, 0.5, 0.5], ["Ru", "2h", 0.5, 0.5, 0.1914]], "relaxed_in": "r²SCAN", "starting_structure": "a calculated one from the Alexandria database"}, "values": {"mean_charges_e": {"Zr": 1.43, "Ta": 1.27, "Ru": -1.33}, "charges_of_unlike_sites_e": {"Ru1": -1.2, "Ru2": -1.39}, "mean_basin_volumes_Å3": {"Zr": 14.2, "Ta": 13.1, "Ru": 19.3}}, "ground_state": {"method": "r²SCAN", "program": "our DFT code", "energy_above_hull_meV_per_atom": 46, "magnetic_order": "antiferromagnetic"}, "notes_on_the_results": {"notes": ["The remaining notes are on the crystal's structure and ground state.", "Only some starts reach its moments, and DFT often gives such a metal moments that the real one lacks, so this one's may not be real."]}, "run_times": {"this_property": ["Our DFT code, r²SCAN single point with Bader charges (12 atoms, 484 k-points, spin-polarised): 35 s on 16 vCPUs (AMD EPYC)."]}}